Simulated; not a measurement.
{"property": "capture of carriers at a defect's level", "host": "α-quartz SiO₂", "formula": "SiO2", "space_group": "P3_221", "defect": "S on a site of O next to Sn on a site of Si", "symbol": "S_O–Sn_Si", "level": "(0/-1)", "series": ["Capture at the levels of S_O–Sn_Si in α-quartz SiO₂", "Capture at the (0/-1) level of S_O in α-quartz SiO₂, alone and with a neighbouring defect", "Capture at the (0/-1) level of Sn_Si in α-quartz SiO₂, alone and with a neighbouring defect"], "method": "Every value is calculated by DFT, and not measured, in our plane-wave PAW DFT code. Each is under its method's name: the screened hybrid HSE06; DD-r²SCAN, which is r²SCAN with a share of 1/ε∞ = 0.417 of unscreened exact exchange; the middle-range hybrid HISS; or plain r²SCAN, whose gap is too narrow. The cell has 144 sites, on r²SCAN's lattice, with one mean-value k-point and smooth cutoffs centred on 510 eV (HSE06 and HISS) and 540 eV (DD-r²SCAN and r²SCAN). Each charge's start came from a search of many sites, shapes and spins in r²SCAN and HSE06, on an earlier build. HSE06 relaxed those starts. To find two states that a downhill path joins, one charge's structure is then given the other charge and relaxed. Each method relaxed both states at those spins, and followed each along the line through the minima, with closed shells kept unpolarised. Lower electronic states were searched for at both minima's structures, and not at the other points. The points take a looser SCF tolerance than the default, which moved a test's energy by under 0.2 meV. Where the carrier leaves its orbital on the defect, the difference of the two curves is extended as a straight line. Levels have Kumagai and Oba's correction (Phys. Rev. B 89, 195205), and count from that method's own band edges. The ions beyond the cell are added, as a second vibration that a point charge displaces, to the relaxation energies, Huang–Rhys factors, light, barriers and cross-sections. Cross-sections follow Alkauskas, Yan and Van de Walle (Phys. Rev. B 90, 075202), on each method's anharmonic curves. All take HSE06's electron–phonon coupling with the bands within 26 meV of the edge, uncorrected for the cell's charge, and a point charge's Sommerfeld factor at HSE06's harmonic mean mass. That analysis is by our own code. There is no spin–orbit coupling, dispersion term, vibrational entropy or narrowing of the gap by vibrations.", "lab_check": {"result": "This kind missed most of the marks that were set before it was compared with measurements. Only its levels passed. The figures are HSE06's, mostly for Si, Ge and GaN, and no gate oxide or silicon nitride was checked.", "levels": "Passed in HSE06 and DD-r²SCAN, and missed in the other two. 55 of 57 were found, and missed by 0.13 eV on average (10% of the gap), and by up to 0.67. DD-r²SCAN's missed by 0.13, HISS's by 0.18 and r²SCAN's by 0.28. Differences within a host missed by 0.14 eV, which is 90% of their mean size, though those over 0.2 eV had the right sign in 93% of pairs. The only three in oxides (Ga₂O₃ and ZnO) were all about 0.4 eV too shallow (34 to 71% of their depth). HSE06's gaps of GaN and AlN are 8% too narrow, and the other hybrids' 5 to 16% too wide. Oxides' gaps may be further off.", "relaxation_energies": "Missed. 20 were too large by 0.17 eV on average (53% of the measured mean), as an offset and not a factor, and the other hybrids' were larger still. In GaN about 0.07 eV of that comes from how the measured ones are defined. Changes within a host were good to 28%, and those over 0.1 eV had the right sign in 96% of pairs. Ten phonon energies were 37% too low, largely as they leave out the ions beyond the cell.", "light": "Missed. All 16 energies were too low, by 0.45 eV on average (17%; DD-r²SCAN's missed by 12% and HISS's by 11%) and by up to 1.3 in ZnO, though changes over 0.2 eV within a host all had the right sign. Ten widths in GaN were within 11% on average, but their order was unreliable.", "cross_sections": "Missed badly. 30 of 44 got a value. The 16 that release under three times their relaxation energy were off by a median factor of 10, and by up to 10⁵. The other 14 were off by a median factor of about 6,000, and by up to 10¹⁰ or more, nearly all too low, as were all 7 at attractive centres.", "barriers": "Missed. The cross-sections' own had a value for only 11, which missed by 0.02 eV on average, or as much as their size. Of the 16 classical barriers on the curves, 8 were under 0.1 eV, and the rest were 0.12 to 2.3 eV. So a high barrier or a small cross-section here doesn't show that the real capture is slow."}, "known_error": "A random sample, of 69 levels of 25 defects, was repeated in HSE06 in a cell about twice as large, at one k-point. In gaps over 2 eV the levels moved by 0.3% of the gap on average, the relaxation energies by 1.5% of their mean and the barriers by 5% of theirs. In narrower gaps those were 1.3%, 7% and 27%, the last mostly in a few cases. Cross-sections typically moved under twofold, but at worst by over 10⁵ (in Ge). By the later, fuller set of those repeats, about one in nine distances between the minima, and one in seven Huang–Rhys factors, moved by 10% or more. Searching 26 crossings in all coordinates changed their barriers by about 20% of their mean, and lowered 5 by over 0.1 eV. In a small cell, VASP's HSE06 repeated 172 sums of the two relaxation energies to 0.3% of their mean in the wider gaps, and to 0.5% in the narrower. In one more it ended in another electronic state, and was 55% higher. A barrier that rests on an extended curve is rough. Searching 61 defects again, with three times the random moves, found a lower state at 7 of their 183 stable charges (4%).", "definitions": "Q is the mass-weighted distance along the straight line from the higher charge's minimum (x = 0) to the lower's (x = 1). A charge's relaxation energy is its energy at the other's structure above its own minimum. Its phonon energy is from the cell's curvature along Q about that minimum, and its Huang–Rhys factor counts the phonons in its relaxation. A barrier on the curves is the least classical energy at which the two states meet, with the carrier at its band's edge. Tunnelling or a crossing off the line can make a real activation energy far lower, and a repulsive centre's field adds to it. Marcus's is (released − λ)²/4λ, for the mean relaxation energy λ, where the two are within twofold. A capture is inverted if it releases more than the final charge's relaxation energy. Light's energies are vertical ones, between the level and that band's edge. They're given where they lie in the gap and both charges keep the carrier on the defect, and don't show that it glows. A width is at half height, for a Gaussian. It takes one vibration along the line for all those in the cell, and so is narrower than they would give wherever soft and stiff ones both take part. A cross-section is for direct capture by many phonons alone, into one final structure, and is the coefficient over √(3kT/m), with the density-of-states mass. It leaves out capture through excited or hydrogen-like states, other vibrations, Auger capture and light, so a real one can be far larger. The carrier is taken to be in its band, though many oxides trap holes by themselves. A host's atom between the sites, with an empty site beside it, has sometimes just swung aside by about 1 Å, with its bonds whole. A small v is a vacancy.", "notes_with_values_in_HSE06_unless_they_name_another_method": ["Some of these results are doubtful; see the notes after them."], "band_gap_eV": {"HSE06": 7.82, "DD-r²SCAN": 10.58, "HISS": 8.97, "r²SCAN": 6.61}, "level_above_valence_band_eV": {"HSE06": 6.13, "DD-r²SCAN": 7.91, "HISS": 6.99, "r²SCAN": 5.14}, "distance_between_the_minima_u½Å": {"HSE06": 6.37, "DD-r²SCAN": 6.6, "HISS": 6.53, "r²SCAN": 6.41}, "longest_move_of_an_atom_Å": {"HSE06": 0.77, "DD-r²SCAN": 0.8, "HISS": 0.79, "r²SCAN": 0.77}, "part_of_each_relaxation_energy_from_ions_beyond_the_cell_eV": 0.33, "states": [{"charge": 0, "net_spin_μB": 0, "structure_in_HSE06": "One S lies 0.78 Å from a 2-fold site of O, with 1 Si at 2.08 Å and 1 Sn at 2.29 Å. One Sn lies on a 4-fold site of Si, with 3 O at 1.90 to 1.92 Å and 1 S at 2.29 Å. Those two atoms are 2.29 Å apart.", "relaxation_energy_eV": {"HSE06": 1.83, "DD-r²SCAN": 2.0, "HISS": 1.97, "r²SCAN": 1.76}, "phonon_energy_meV": {"HSE06": 19, "DD-r²SCAN": 20, "HISS": 20, "r²SCAN": 19}, "Huang_Rhys_factor": {"HSE06": 80.0, "DD-r²SCAN": 85.0, "HISS": 84.0, "r²SCAN": 78.0}}, {"charge": -1, "net_spin_μB": 1, "structure_in_HSE06": "One S lies 0.99 Å from a 2-fold site of O, with 1 Si at 2.04 Å and 1 Sn at 2.49 Å. One Sn lies 0.38 Å from a 4-fold site of Si, with 3 O at 1.98 to 2.02 Å and 1 S at 2.49 Å. Those two atoms are 2.49 Å apart.", "relaxation_energy_eV": {"HSE06": 1.7, "DD-r²SCAN": 2.02, "HISS": 1.93, "r²SCAN": 1.62}, "phonon_energy_meV": {"HSE06": 24, "DD-r²SCAN": 25, "HISS": 25, "r²SCAN": 24}, "Huang_Rhys_factor": {"HSE06": 60.0, "DD-r²SCAN": 70.0, "HISS": 67.0, "r²SCAN": 57.0}}], "electron_capture": {"reaction": "S_O–Sn_Si(0) + e⁻ → S_O–Sn_Si(-1)", "centre": "neutral", "energy_released_eV": {"HSE06": 1.69, "DD-r²SCAN": 2.67, "HISS": 1.99, "r²SCAN": 1.47}, "barrier_on_the_curves_eV": {"HSE06": 0.0, "DD-r²SCAN": "not found, as the level stops moving", "HISS": 0.0, "r²SCAN": 0.01}, "Marcus's_barrier_eV": {"HSE06": 0.0, "DD-r²SCAN": 0.05, "HISS": 0.0, "r²SCAN": 0.01}, "emitted_light_eV": {"DD-r²SCAN": 0.65, "HISS": 0.06}, "its_width_at_0_K_eV": {"DD-r²SCAN": 0.51}, "absorbed_light_that_frees_the_carrier_eV": {"HSE06": 3.52, "DD-r²SCAN": 4.68, "HISS": 3.96, "r²SCAN": 3.23}, "doubts_on_the_cross_section": "A value over 8.7e-14 cm² passes what s-wave scattering allows at 300 K, so it only shows that the capture is very fast.", "direct_multiphonon_cross_section_at_300_K_cm²": {"HSE06": 2e-13, "HISS": 1.8e-13, "r²SCAN": 1.7e-13}, "its_range_among_the_hybrids_in_decades": 0.0, "in_HSE06": {"coupling_eV_per_u½Å": 0.051, "coupling_taken_at": "S_O–Sn_Si(-1)", "Sommerfeld_factor_at_300_K": 1.0, "coefficient_at_300_K_cm³_per_s": 3.3e-06, "cross_section_cm²": {"150 K": 2.9e-13, "450 K": 1.5e-13}, "its_activation_energy_near_300_K_eV": -0.02}}, "hole_capture": {"reaction": "S_O–Sn_Si(-1) + h⁺ → S_O–Sn_Si(0)", "centre": "attractive", "energy_released_eV": {"HSE06": 6.13, "DD-r²SCAN": 7.91, "HISS": 6.99, "r²SCAN": 5.14}, "barrier_on_the_curves_eV": {"HSE06": "over 2.5", "DD-r²SCAN": "over 2.5", "HISS": "over 2.5", "r²SCAN": "over 2.5"}, "Marcus's_barrier_eV": {"HSE06": "over 2.5", "DD-r²SCAN": "over 2.5", "HISS": "over 2.5", "r²SCAN": 1.76}, "emitted_light_eV": {"HSE06": 4.3, "DD-r²SCAN": 5.9, "HISS": 5.01, "r²SCAN": 3.38}, "its_width_at_0_K_eV": {"HSE06": 0.6, "DD-r²SCAN": 0.61, "HISS": 0.61, "r²SCAN": 0.59}, "absorbed_light_that_frees_the_carrier_eV": {"DD-r²SCAN": 9.93, "HISS": 8.91}, "doubts_on_the_cross_section": "In HSE06 the capture releases over three times its relaxation energy, where one vibration gives far too little, and other routes usually take over. An attractive centre often captures much faster through its hydrogen-like states.", "direct_multiphonon_cross_section_at_300_K_cm²": {"HSE06": "under 1e-24", "DD-r²SCAN": "under 1e-24", "HISS": "under 1e-24", "r²SCAN": "under 1e-24"}, "in_HSE06": {"coupling_eV_per_u½Å": 0.019, "coupling_taken_at": "S_O–Sn_Si(0)", "Sommerfeld_factor_at_300_K": 63.0}}, "agreement_between_methods": {"the_level_lies": {"in the gap's upper half": "HSE06, DD-r²SCAN, HISS and r²SCAN"}, "the_lower_barrier_on_the_curves_is": {"the electron's": "HSE06, HISS and r²SCAN"}, "the_electron's_capture_is": {"not inverted": "HSE06 and r²SCAN", "inverted": "DD-r²SCAN and HISS"}, "the_hole's_capture_is": {"inverted": "HSE06, DD-r²SCAN, HISS and r²SCAN"}, "range_of_λ_among_the_hybrids_as_percent_of_its_mean": 13}, "atoms_in_HSE06": {"orbital_that_takes_the_carrier": "By Löwdin's projections at x = 0.43 and one k-point, which can make like atoms differ, it has 48% on Sn1 (mostly s), 24% on S1 (mostly p) and 11% on O1 (mostly p), and 1% on the half of the atoms that is furthest from the defect.", "bonds_and_near_distances_that_change_most_Å_from_0_to_-1": ["S1–Sn1 2.293 → 2.492", "O1–Sn1 1.903 → 2.015", "O3–Sn1 1.924 → 2.006", "O2–Sn1 1.916 → 1.983", "Si1–S1 2.076 → 2.039", "Si2–O3 1.598 → 1.572"], "columns": "atom | place at x = 0, in Å from the defect's middle | move to x = 1, in Å | moments at x = 0 and 1, in μB | Bader charges likewise", "nearest_atoms": ["S1 | -0.55 -0.67 0.76 | -0.09 -0.23 0.01 | 0.00 0.27 | -1.10 -1.19", "Sn1 | 0.55 0.67 -0.76 | -0.20 0.23 0.09 | 0.00 0.40 | 2.37 1.85", "O1 | -0.15 2.34 -1.32 | 0.48 0.16 -0.57 | 0.00 0.14 | -1.48 -1.51", "O2 | 2.32 0.98 -0.09 | -0.06 -0.04 -0.07 | 0.00 0.03 | -1.49 -1.53", "O3 | 0.65 -0.44 -2.33 | -0.08 0.01 0.17 | 0.00 0.01 | -1.50 -1.55", "Si1 | -2.31 0.33 1.21 | 0.05 -0.10 0.03 | 0.00 0.03 | 3.25 3.23", "Si2 | 1.55 -1.71 -2.67 | -0.08 0.07 0.10 | 0.00 0.00 | 3.34 3.34", "O4 | -0.21 3.26 -3.76 | -0.27 0.15 -0.35 | 0.00 0.01 | -1.68 -1.68"]}, "curves_in_HSE06": {"columns": "x | Q in u½Å | the cell's energy in eV above its own minimum, of S_O–Sn_Si(0) | of S_O–Sn_Si(-1). Brackets mark a point that the curve leaves out, as one charge's electrons are changing their state there or before it, and a dash one that wasn't obtained.", "points": ["-0.98 | -6.24 | 2.598 | 3.777", "-0.74 | -4.74 | 1.415 | 2.769", "-0.52 | -3.30 | 0.634 | 2.114", "-0.29 | -1.88 | 0.185 | 1.716", "0.00 | 0.00 | 0.000 | 1.369", "0.14 | 0.91 | 0.034 | 1.176", "0.29 | 1.82 | 0.128 | 0.941", "0.43 | 2.73 | 0.274 | 0.679", "0.57 | 3.64 | 0.474 | 0.423", "0.71 | 4.55 | 0.736 | 0.204", "0.86 | 5.46 | 1.071 | 0.055", "1.00 | 6.37 | 1.494 | 0.000", "1.23 | 7.85 | 2.393 | 0.163", "1.44 | 9.18 | 3.442 | 0.611", "1.66 | 10.58 | 4.790 | 1.399", "1.90 | 12.08 | 6.492 | 2.589"]}, "host_crystal": {"primitive_cell_Å": ["4.9192 0.0000 0.0000", "-2.4596 4.2602 0.0000", "0.0000 0.0000 5.4160"], "supercell_matrix": [[-2, 1, 0], [-2, -3, 0], [2, 1, 2]], "nearest_image_Å": 13, "means_over_directions_in_r²SCAN": {"optical_permittivity": 2.4, "static_permittivity": 4.5, "mean_longitudinal_optical_phonon_meV": 124}, "masses_of_one_band_and_valley_in_HSE06": {"electron": {"density_of_states": 0.49, "harmonic_mean": 0.49}, "hole": {"density_of_states": 4.2, "harmonic_mean": 3.0}}}, "notes_on_the_results": {"notes_with_values_in_HSE06_unless_they_name_another_method": ["In HSE06, DD-r²SCAN, HISS and r²SCAN an atom moves by over 0.6 Å, so one straight vibration describes the change only roughly.", "In DD-r²SCAN the level stops moving along the line before it reaches the conduction band. An excited state, which an extended curve may follow, or other motions could still take it there, so this doesn't show that electrons are captured slowly.", "A level that involves a strongly relaxed state can depend on the cell. "]}, "run_times": ["HSE06 relaxation and search for lower electronic states in our DFT code, 3 runs (144 atoms): 19 to 25 s each on one H100.", "HSE06 in our DFT code: both charges' relaxations, the points of both curves, and the searches for lower electronic states (144 atoms): 142 s on one H100.", "HSE06 relaxation of the perfect supercell, and band edges in the primitive cell, in our DFT code (144 atoms): 15 s on one H200.", "HSE06 electron–phonon couplings with the band edges in our DFT code (144 atoms): 100 s on one H100.", "DD-r²SCAN in our DFT code: both charges' relaxations, the points of both curves, and the searches for lower electronic states (144 atoms): 203 s on one H100.", "DD-r²SCAN relaxation of the perfect supercell, and band edges in the primitive cell, in our DFT code (144 atoms): 14 s on one H200.", "HISS in our DFT code: both charges' relaxations, the points of both curves, and the searches for lower electronic states (144 atoms): 202 s on one H100.", "HISS relaxation of the perfect supercell, and band edges in the primitive cell, in our DFT code (144 atoms): 24 s on one H200.", "r²SCAN in our DFT code: both charges' relaxations, the points of both curves, and the searches for lower electronic states (144 atoms): 699 s on 32 vCPUs (AMD EPYC 9755).", "r²SCAN relaxation of the perfect supercell, and band edges in the primitive cell, in our DFT code (144 atoms): 10 s on 32 vCPUs (AMD EPYC)."]}